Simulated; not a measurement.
{"formula": "Na2Ga2GeS6", "space_group": "Fdd2", "property": "lattice thermal conductivity", "of": {"temperature_K": 300}, "method": {"name": "the phonons' Boltzmann equation by relaxation times, with three-phonon and isotope scattering, and wave-like tunnelling between branches, on forces from r²SCAN", "program": "The DFT code and phono3py 4.13, with our own scripts for the force constants", "known_error": "In our tests near 300 K, some in PBEsol, crystals that were too anharmonic for this method or had imaginary modes came out at 0.3 to 4 times the measured value."}, "notes": ["An element's sites are numbered in the order in which the structure lists them.", "Wavevectors q are in the reciprocal axes of the conventional cell.", "The remaining notes are on the crystal's structure and ground state.", "The gap in r²SCAN is typically 20 to 30% too narrow, by our tests."], "caution": "Some of these results are doubtful; see the notes after them.", "values": {"conductivity_W_per_m_K": null}, "structure": {"cell": {"a": 12.588, "b": 22.667, "c": 7.322}, "sites": [["Na", "16b", 0.0834, 0.2049, 0], ["Ga", "16b", 0.1092, 0.1171, 0.538], ["Ge", "8a", 0, 0, 0.2536], ["S", "16b", 0.0502, 0.4251, 0.5806], ["S", "16b", 0.0643, 0.3612, 0.0689], ["S", "16b", 0.1109, 0.2735, 0.6763]], "relaxed_in": "r²SCAN", "starting_structure": "a measured one from the Crystallography Open Database"}, "ground_state": {"method": "r²SCAN", "program": "dft", "energy_above_hull_meV_per_atom": 0, "magnetic_order": "none"}, "notes_on_the_results": {"notes": ["The conductivity isn't settled, since the fitted force constants give imaginary phonons, among them a long sound wave of 7i cm⁻¹ at q = (0, 0, 1/6) (in the Brillouin zone of Fdd2), moving the atoms mostly along b, with 41% of its kinetic energy on S (14% on S2 and 14% on S3), 29% on Ga, 16% on Ge and 15% on Na, which may be the fit's error or a real instability.", "With the imaginary modes simply left out, phono3py gives 0.62 W/(m K) at 300 K, as a mean over directions, with principal values from 0.52 to 0.76. That is by relaxation times and tunnelling, and without four-phonon scattering. It may be far off, and counts as no value. In our test in DFT, five real crystals with modes of up to 110i cm⁻¹ came out at 0.3 to 1.9 times their measured conductivities.", "Its harmonic spectrum, by frozen waves, leaves it unsettled whether any mode is imaginary. The lowest came out at 6i cm⁻¹ at q = (2/3, 0, 0)."]}, "run_times": {"this_property": ["Drawing of randomly displaced supercells: 1 s on 4 vCPUs (AMD EPYC).", "r²SCAN single point, 74 runs: from 6 s (66 atoms, 6 k-points) to 64 s (110 atoms, 6 k-points) on 16 vCPUs, summing to 29 min.", "r²SCAN DFPT permittivity and Born charges with their ground state (22 atoms, 21 k-points, further k-points of its own for the field's response): 15 s on 16 vCPUs (AMD EPYC).", "phono3py, harmonic phonons, after a fit of force constants to given forces (22 atoms, 252 q-points): 2.6 min on 16 vCPUs (AMD EPYC).", "phono3py, phonon Boltzmann transport by relaxation times with three-phonon scattering, after a fit of force constants to given forces (22 atoms, 252 q-points): 4.2 min on 16 vCPUs (AMD EPYC).", "Together these used 9.6 vCPU-hours."]}}